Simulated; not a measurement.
{"material": "Pd₃Sn on In₂AsP(001)", "family": "metallic compounds on III–V and II–VI semiconductors", "design": {"semiconductor": "In2AsP", "face": "(001)", "contact": "Pd3Sn"}, "name": "Pd₃Sn on In₂AsP(001)", "semiconductor": "In2AsP", "semiconductor_face": "(001)", "contact": "Pd3Sn", "contact_structure": "relaxed from COD 9004160", "contact_space_group": "Pm-3m", "spin": "none, so any magnetic order is left out", "terminating_element": null, "segregated_element": null, "method": "Periodic cells of alternating semiconductor and contact, each with two interfaces and its own orientation of the contact, which takes the strain. The learned potential PET-MAD chose each cell's endings and arrangement. Our DFT code then relaxed all but the semiconductor's middle in r²SCAN (PAW, 480 eV). A barrier joins r²SCAN's Fermi level to the bulk's HSE06 band edges through the electrostatic potential in that middle, with spin–orbit coupling in the valence edge. It and the interface energy are means of the cell's two interfaces. The interface energy is against the bulk semiconductor and the strained contact, whose strain energy is the learned potential's, at the chemical potentials given, which are in the middle of any range that is left free, and against the pure element for any added atoms. That with no reservoir has each cell at the potentials that favour it least, of those that the two crystals allow with the difference between the two mixed elements held as given. A relaxation has settled once its forces are under 0.12 eV/Å and the next step promises under 0.03 eV, or once they are under 0.35 eV/Å and two steps have gained under 0.03 eV.", "check_against_measurements": {"summary": "This method failed its comparison with measurements on such contacts. Against 47 published barriers of cleanly laid contacts on III–V crystals, nearly all pure metals and two on an antimony-covered face, it was 0.30 eV off (root mean square), and 0.19 eV too low on average. The difference between two contacts on one crystal was 0.22 eV off, which is worse than the 0.17 eV of predicting none, though the difference between two semiconductors under one metal did beat that. These compounds, the ordered alloys and interface energies are unchecked. So these values are this method's, and aren't known to be a real contact's.", "properties": {}}, "notes": ["arsenic's chemical potential is against its layers as r²SCAN relaxed them, which lie much further apart than in grey arsenic", "every interface is clean and at 0 K; the search lets the outer 3 to 4 Å of each crystal mix, which for a reactive metal can take up most or all of the contact, as that may be only 11 Å thick", "the search is short and can miss the lowest arrangement, and the barriers have no image lowering or band bending", "the k-mesh is shifted to leave out the zone's centre, so states at a band's very edge aren't sampled; a negative barrier means that the Fermi level lies in the band, and its size is rough", "VASP supplied the band edges' small steps from the k-mesh to the true extrema, and the spin–orbit shift", "the two mixed elements' chemical potentials differ as the energies of formation of InAs and InP do, or as nearly as the contact allows", "In₂AsP is an ordered crystal, which stands for the alloy with equal parts"], "caution": "Some of these results are doubtful; see the notes after them.", "electron_barrier_eV": 0.01, "hole_barrier_eV": 0.74, "hse06_band_gap_eV": 0.75, "interface_energy_J_per_m2": 0.4, "interface_energy_with_no_reservoir_J_per_m2": 0.81, "values_are": "means over the cells", "cells_without_a_result": 0, "barrier_standard_error_eV": 0.07, "barrier_standard_error_is": "from the 0.14 eV by which such a contact's cells usually scatter", "chemical_potentials_against_the_elements_eV": {"In": -0.37, "As": -0.39, "P": -0.37, "Pd": -0.36, "Sn": -1.08}, "cells": [{"contact_face": "(100)", "contact_strains_percent": [6.1, 6.1], "area_angstrom2": 36.1, "formula": "As8In18P10Pd23Sn6", "electron_barrier_eV": -0.1, "hole_barrier_eV": 0.85, "interface_energy_J_per_m2": 0.16, "rough_electron_barriers_at_the_semiconductors_upper_and_lower_faces_from_the_field_in_its_middle_eV": [0.06, -0.25], "depth_of_the_deepest_atom_whose_bonding_differs_from_the_bulks_angstrom": 4.5, "k_mesh": [4, 4, 1], "largest_force_eV_per_angstrom": 0.052, "relaxation_settled": true, "thickest_mixed_layer_angstrom": 0.2, "contact_atoms": 29, "contact_atoms_over_3.6_angstrom_from_the_semiconductors": 16, "structure_from_the_learned_potential": {"lattice_angstrom": [[4.247, 4.248, 0.0], [-4.247, 4.248, 0.0], [0.008, -2.138, 39.64]], "species": ["Pd", "Pd", "Sn", "Sn", "Pd", "Pd", "Pd", "Pd", "P", "P", "In", "In", "As", "As", "In", "In", "P", "P", "In", "In", "As", "As", "In", "In", "P", "P", "In", "In", "As", "As", "In", "In", "P", "P", "In", "In", "As", "As", "In", "In", "P", "P", "Pd", "In", "In", "Pd", "Pd", "Pd", "Pd", "Sn", "Sn", "Pd", "Pd", "Pd", "Pd", "Pd", "Pd", "Pd", "Sn", "Pd", "Sn", "Pd", "Pd", "Pd", "Pd"], "cartesian_positions_angstrom": [[-0.002, 6.371, -16.593], [-0.006, 2.125, -16.592], [2.114, 4.249, -16.62], [-2.131, 4.244, -16.619], [4.239, 4.248, -14.777], [-0.008, 4.248, -14.775], [-2.133, 6.369, -14.759], [2.114, 6.369, -14.753], [-0.009, 2.124, -13.691], [-0.012, 6.373, -13.69], [0.006, 8.498, -12.02], [0.006, 4.25, -12.019], [2.13, 4.255, -10.502], [-2.118, 4.255, -10.502], [2.123, 2.131, -8.938], [2.123, 6.379, -8.938], [0.0, 6.372, -7.501], [0.0, 2.124, -7.501], [0.0, 0.0, -6.048], [0.0, 4.248, -6.048], [2.124, 4.248, -4.501], [-2.124, 4.248, -4.501], [2.124, 2.124, -2.952], [2.124, 6.372, -2.952], [0.0, 6.372, -1.5], [0.0, 2.124, -1.5], [0.0, 0.0, -0.047], [0.0, 4.248, -0.047], [2.124, 4.248, 1.5], [-2.124, 4.248, 1.5], [2.124, 2.124, 3.048], [2.124, 6.372, 3.048], [0.0, 6.372, 4.501], [0.0, 2.124, 4.501], [0.0, 0.0, 5.954], [0.0, 4.248, 5.954], [2.124, 4.248, 7.501], [-2.124, 4.248, 7.501], [2.118, 2.124, 9.027], [2.126, 6.372, 9.039], [0.007, 6.364, 10.527], [-0.012, 2.117, 10.539], [-2.119, 6.353, 11.879], [0.0, 4.244, 12.087], [0.004, 8.481, 12.088], [0.028, 2.114, 13.838], [2.124, 4.236, 13.842], [-2.123, 4.229, 13.846], [-0.029, 6.362, 13.854], [2.127, 6.356, 15.583], [2.118, 2.11, 15.602], [4.247, 4.241, 15.656], [0.001, 4.231, 15.656], [2.126, 4.238, 17.473], [0.008, 6.359, 17.462], [-2.121, 4.231, 17.47], [-0.005, 2.111, 17.472], [0.004, 8.481, 19.328], [-2.121, 6.356, 19.319], [0.001, 4.237, 19.328], [2.122, 6.359, 19.317], [2.128, 4.235, 21.177], [0.002, 6.359, 21.189], [-2.119, 4.234, 21.182], [0.001, 2.111, 21.185]]}, "structure_relaxed_in_r2scan": {"lattice_angstrom": [[4.247, 4.248, 0.0], [-4.247, 4.248, 0.0], [0.007, -2.138, 39.674]], "species": ["Pd", "Pd", "Sn", "Sn", "Pd", "Pd", "Pd", "Pd", "P", "P", "In", "In", "As", "As", "In", "In", "P", "P", "In", "In", "As", "As", "In", "In", "P", "P", "In", "In", "As", "As", "In", "In", "P", "P", "In", "In", "As", "As", "In", "In", "P", "P", "Pd", "In", "In", "Pd", "Pd", "Pd", "Pd", "Sn", "Sn", "Pd", "Pd", "Pd", "Pd", "Pd", "Pd", "Pd", "Sn", "Pd", "Sn", "Pd", "Pd", "Pd", "Pd"], "cartesian_positions_angstrom": [[-0.003, 6.367, -16.634], [-0.008, 2.125, -16.634], [2.115, 4.248, -16.673], [-2.128, 4.244, -16.667], [4.244, 4.246, -14.783], [-0.007, 4.246, -14.779], [-2.13, 6.371, -14.734], [2.117, 6.368, -14.729], [-0.006, 2.121, -13.638], [-0.008, 6.37, -13.638], [0.001, 8.494, -12.018], [0.004, 4.247, -12.017], [2.126, 4.249, -10.49], [-2.122, 4.248, -10.492], [2.124, 2.124, -8.942], [2.124, 6.373, -8.942], [0.0, 6.372, -7.501], [0.0, 2.124, -7.501], [0.0, 0.0, -6.048], [0.0, 4.248, -6.048], [2.124, 4.248, -4.501], [-2.124, 4.248, -4.501], [2.124, 2.124, -2.952], [2.124, 6.372, -2.952], [0.0, 6.372, -1.5], [0.0, 2.124, -1.5], [0.0, 0.0, -0.047], [0.0, 4.248, -0.047], [2.124, 4.248, 1.5], [-2.124, 4.248, 1.5], [2.124, 2.124, 3.048], [2.124, 6.372, 3.048], [0.0, 6.372, 4.501], [0.0, 2.124, 4.501], [0.0, 0.0, 5.954], [0.0, 4.248, 5.954], [2.124, 4.248, 7.501], [-2.124, 4.248, 7.501], [2.122, 2.123, 9.039], [2.127, 6.371, 9.048], [0.028, 6.364, 10.53], [-0.027, 2.116, 10.538], [-2.12, 6.354, 11.852], [-0.002, 4.241, 12.087], [0.004, 8.48, 12.087], [0.038, 2.111, 13.83], [2.124, 4.246, 13.838], [-2.124, 4.221, 13.848], [-0.04, 6.359, 13.845], [2.128, 6.354, 15.54], [2.117, 2.112, 15.578], [4.244, 4.24, 15.663], [0.004, 4.228, 15.663], [2.124, 4.234, 17.486], [0.007, 6.357, 17.448], [-2.123, 4.232, 17.476], [-0.007, 2.109, 17.465], [0.004, 8.475, 19.332], [-2.119, 6.353, 19.276], [-0.003, 4.238, 19.332], [2.119, 6.359, 19.275], [2.125, 4.228, 21.164], [0.009, 6.356, 21.193], [-2.123, 4.236, 21.172], [-0.008, 2.108, 21.183]]}}, {"contact_face": "(110)", "contact_strains_percent": [6.1, 0.1], "area_angstrom2": 72.2, "formula": "As20In41P18Pd45Sn12", "electron_barrier_eV": -0.05, "hole_barrier_eV": 0.8, "interface_energy_J_per_m2": 0.6, "rough_electron_barriers_at_the_semiconductors_upper_and_lower_faces_from_the_field_in_its_middle_eV": [-0.22, 0.12], "k_mesh": [4, 2, 1], "largest_force_eV_per_angstrom": 0.097, "relaxation_settled": true, "thickest_mixed_layer_angstrom": 2.0, "contact_atoms": 57, "contact_atoms_over_3.6_angstrom_from_the_semiconductors": 26, "structure_from_the_learned_potential": {"lattice_angstrom": [[4.247, 4.248, 0.0], [-8.495, 8.496, 0.0], [-0.368, 4.182, 41.982]], "species": ["Pd", "Pd", "Pd", "Pd", "Pd", "Pd", "Sn", "Sn", "Sn", "Pd", "Pd", "Pd", "P", "P", "Pd", "Pd", "Pd", "Pd", "Pd", "Pd", "Pd", "In", "In", "In", "In", "In", "As", "As", "As", "As", "In", "In", "In", "In", "P", "P", "P", "P", "In", "In", "In", "In", "As", "As", "As", "As", "In", "In", "In", "In", "P", "P", "P", "P", "In", "In", "In", "In", "As", "As", "As", "As", "In", "In", "In", "In", "P", "P", "P", "P", "In", "In", "In", "In", "As", "As", "As", "As", "In", "In", "In", "In", "P", "P", "P", "P", "In", "In", "In", "In", "As", "As", "As", "As", "In", "Pd", "Pd", "In", "In", "Pd", "Pd", "In", "Pd", "Pd", "Pd", "Pd", "Pd", "Sn", "Pd", "Pd", "Sn", "Sn", "Pd", "Pd", "Pd", "Pd", "Pd", "Pd", "Pd", "Sn", "Pd", "Sn", "Pd", "Sn", "Pd", "Pd", "Pd", "Pd", "Pd", "Pd", "Pd", "Sn", "Pd", "Sn", "Pd", "Sn"], "cartesian_positions_angstrom": [[-4.912, 11.885, -17.203], [-1.23, 4.178, -17.214], [0.755, 6.359, -17.165], [-4.141, 7.012, -17.085], [-1.984, 9.106, -16.99], [-7.104, 9.882, -16.879], [-1.152, 1.784, -15.892], [-3.641, 4.52, -15.826], [-6.56, 7.416, -15.723], [-1.625, 6.538, -15.737], [1.157, 3.996, -15.672], [-4.548, 9.473, -15.634], [-2.628, 8.363, -14.827], [2.113, 2.15, -14.723], [-4.685, 12.275, -14.489], [-1.297, 4.14, -14.327], [-4.264, 6.804, -14.213], [0.819, 6.472, -14.221], [-2.604, 10.203, -13.445], [-6.729, 9.089, -13.065], [-1.668, 7.317, -12.914], [-0.842, 1.859, -12.832], [-3.757, 4.646, -12.566], [-0.062, 5.042, -12.116], [-4.245, 8.32, -11.925], [-4.411, 11.554, -11.903], [2.077, 4.292, -10.606], [-1.931, 8.413, -10.591], [-6.509, 8.495, -10.504], [-2.086, 4.304, -10.509], [-2.13, 6.382, -8.925], [-2.1, 10.566, -8.99], [2.099, 2.163, -8.949], [2.138, 6.391, -8.955], [0.0, 6.372, -7.501], [-4.247, 6.372, -7.501], [-4.247, 10.62, -7.501], [0.0, 2.124, -7.501], [0.0, 8.496, -6.048], [-4.247, 8.496, -6.048], [0.0, 0.0, -6.048], [0.0, 4.248, -6.048], [-2.124, 8.496, -4.501], [-6.371, 8.496, -4.501], [2.124, 4.248, -4.501], [-2.124, 4.248, -4.501], [-2.124, 6.372, -2.952], [-2.124, 10.62, -2.952], [2.124, 2.124, -2.952], [2.124, 6.372, -2.952], [0.0, 6.372, -1.5], [-4.247, 6.372, -1.5], [-4.247, 10.62, -1.5], [0.0, 2.124, -1.5], [0.0, 8.496, -0.047], [-4.247, 8.496, -0.047], [0.0, 0.0, -0.047], [0.0, 4.248, -0.047], [-2.124, 8.496, 1.5], [-6.371, 8.496, 1.5], [2.124, 4.248, 1.5], [-2.124, 4.248, 1.5], [-2.124, 6.372, 3.048], [-2.124, 10.62, 3.048], [2.124, 2.124, 3.048], [2.124, 6.372, 3.048], [0.0, 6.372, 4.501], [-4.247, 6.372, 4.501], [-4.247, 10.62, 4.501], [0.0, 2.124, 4.501], [0.0, 8.496, 5.954], [-4.247, 8.496, 5.954], [0.0, 0.0, 5.954], [0.0, 4.248, 5.954], [-2.124, 8.496, 7.501], [-6.371, 8.496, 7.501], [2.124, 4.248, 7.501], [-2.124, 4.248, 7.501], [-2.184, 6.377, 9.037], [-2.134, 10.621, 9.025], [2.169, 2.116, 9.04], [2.131, 6.375, 9.031], [-0.034, 6.475, 10.45], [0.038, 1.996, 10.487], [-4.308, 6.445, 10.53], [-4.208, 10.511, 10.541], [0.04, 4.243, 11.672], [-0.289, 8.574, 11.969], [-8.225, 8.356, 12.011], [-4.243, 8.474, 12.136], [-2.122, 4.722, 13.104], [2.157, 4.076, 13.222], [-6.459, 7.773, 14.093], [-2.004, 9.416, 14.101], [-2.172, 2.292, 14.228], [-4.191, 8.475, 14.762], [-4.036, 4.078, 14.744], [1.004, 2.666, 15.195], [-1.388, 6.112, 15.257], [3.515, 4.662, 15.447], [-6.652, 8.743, 16.363], [-4.634, 10.677, 16.393], [-1.912, 8.563, 16.457], [0.976, 5.565, 16.512], [-1.173, 3.449, 16.532], [-3.832, 6.214, 16.556], [1.565, 3.111, 17.812], [-3.606, 3.774, 17.816], [-1.366, 5.929, 17.967], [-4.2, 8.605, 17.97], [-6.14, 6.609, 18.002], [-0.61, 1.045, 17.999], [-4.449, 11.205, 19.198], [-6.672, 9.138, 19.251], [1.152, 5.506, 19.316], [-1.694, 8.411, 19.267], [-0.974, 3.435, 19.296], [-3.758, 6.194, 19.364], [-3.463, 3.71, 20.661], [-1.293, 5.898, 20.691], [-6.288, 6.644, 20.705], [-4.181, 8.728, 20.681], [-0.634, 0.91, 20.696], [1.51, 3.074, 20.662], [-0.932, 3.402, 22.035], [1.194, 5.539, 22.174], [-3.829, 6.217, 22.082], [-1.713, 8.355, 22.018], [-6.661, 9.11, 22.103], [-4.54, 11.213, 22.063], [-1.326, 5.853, 23.411], [-3.426, 3.768, 23.423], [-4.169, 8.745, 23.426], [-6.321, 6.603, 23.437], [1.501, 3.062, 23.527], [-0.62, 0.912, 23.485]]}, "structure_relaxed_in_r2scan": {"lattice_angstrom": [[4.247, 4.248, 0.0], [-8.495, 8.496, 0.0], [-0.376, 4.185, 42.009]], "species": ["Pd", "Pd", "Pd", "Pd", "Pd", "Pd", "Sn", "Sn", "Sn", "Pd", "Pd", "Pd", "P", "P", "Pd", "Pd", "Pd", "Pd", "Pd", "Pd", "Pd", "In", "In", "In", "In", "In", "As", "As", "As", "As", "In", "In", "In", "In", "P", "P", "P", "P", "In", "In", "In", "In", "As", "As", "As", "As", "In", "In", "In", "In", "P", "P", "P", "P", "In", "In", "In", "In", "As", "As", "As", "As", "In", "In", "In", "In", "P", "P", "P", "P", "In", "In", "In", "In", "As", "As", "As", "As", "In", "In", "In", "In", "P", "P", "P", "P", "In", "In", "In", "In", "As", "As", "As", "As", "In", "Pd", "Pd", "In", "In", "Pd", "Pd", "In", "Pd", "Pd", "Pd", "Pd", "Pd", "Sn", "Pd", "Pd", "Sn", "Sn", "Pd", "Pd", "Pd", "Pd", "Pd", "Pd", "Pd", "Sn", "Pd", "Sn", "Pd", "Sn", "Pd", "Pd", "Pd", "Pd", "Pd", "Pd", "Pd", "Sn", "Pd", "Sn", "Pd", "Sn"], "cartesian_positions_angstrom": [[-4.885, 11.856, -17.261], [-1.207, 4.184, -17.246], [0.733, 6.345, -17.202], [-4.166, 6.986, -17.115], [-1.99, 9.114, -17.018], [-7.138, 9.867, -16.884], [-1.191, 1.793, -15.922], [-3.623, 4.486, -15.841], [-6.56, 7.41, -15.78], [-1.65, 6.538, -15.768], [1.194, 3.999, -15.687], [-4.577, 9.45, -15.66], [-2.654, 8.359, -14.867], [2.107, 2.138, -14.73], [-4.686, 12.207, -14.531], [-1.258, 4.131, -14.376], [-4.259, 6.803, -14.204], [0.786, 6.448, -14.245], [-2.63, 10.242, -13.523], [-6.695, 8.983, -13.125], [-1.707, 7.406, -12.906], [-0.779, 1.829, -12.924], [-3.701, 4.611, -12.614], [-0.073, 5.02, -12.124], [-4.199, 8.392, -11.907], [-4.379, 11.61, -11.88], [2.049, 4.269, -10.59], [-1.886, 8.413, -10.542], [-6.468, 8.521, -10.506], [-2.097, 4.315, -10.497], [-2.139, 6.378, -8.915], [-2.101, 10.579, -8.999], [2.098, 2.165, -8.946], [2.139, 6.387, -8.975], [0.0, 6.372, -7.501], [-4.247, 6.372, -7.501], [-4.247, 10.62, -7.501], [0.0, 2.124, -7.501], [0.0, 8.496, -6.048], [-4.247, 8.496, -6.048], [0.0, 0.0, -6.048], [0.0, 4.248, -6.048], [-2.124, 8.496, -4.501], [-6.371, 8.496, -4.501], [2.124, 4.248, -4.501], [-2.124, 4.248, -4.501], [-2.124, 6.372, -2.952], [-2.124, 10.62, -2.952], [2.124, 2.124, -2.952], [2.124, 6.372, -2.952], [0.0, 6.372, -1.5], [-4.247, 6.372, -1.5], [-4.247, 10.62, -1.5], [0.0, 2.124, -1.5], [0.0, 8.496, -0.047], [-4.247, 8.496, -0.047], [0.0, 0.0, -0.047], [0.0, 4.248, -0.047], [-2.124, 8.496, 1.5], [-6.371, 8.496, 1.5], [2.124, 4.248, 1.5], [-2.124, 4.248, 1.5], [-2.124, 6.372, 3.048], [-2.124, 10.62, 3.048], [2.124, 2.124, 3.048], [2.124, 6.372, 3.048], [0.0, 6.372, 4.501], [-4.247, 6.372, 4.501], [-4.247, 10.62, 4.501], [0.0, 2.124, 4.501], [0.0, 8.496, 5.954], [-4.247, 8.496, 5.954], [0.0, 0.0, 5.954], [0.0, 4.248, 5.954], [-2.124, 8.496, 7.501], [-6.371, 8.496, 7.501], [2.124, 4.248, 7.501], [-2.124, 4.248, 7.501], [-2.171, 6.37, 9.047], [-2.124, 10.62, 9.033], [2.177, 2.12, 9.057], [2.149, 6.374, 9.05], [-0.023, 6.468, 10.447], [0.054, 2.007, 10.503], [-4.291, 6.433, 10.52], [-4.195, 10.518, 10.539], [0.051, 4.251, 11.709], [-0.312, 8.566, 11.968], [-8.206, 8.363, 12.016], [-4.244, 8.469, 12.137], [-2.136, 4.741, 13.097], [2.194, 4.104, 13.224], [-6.419, 7.786, 14.052], [-2.006, 9.457, 14.103], [-2.194, 2.313, 14.247], [-4.184, 8.542, 14.761], [-4.094, 4.085, 14.693], [1.02, 2.701, 15.204], [-1.345, 6.09, 15.26], [3.516, 4.716, 15.478], [-6.63, 8.766, 16.346], [-4.608, 10.72, 16.393], [-1.884, 8.555, 16.495], [0.997, 5.556, 16.553], [-1.18, 3.465, 16.535], [-3.821, 6.198, 16.529], [1.525, 3.067, 17.856], [-3.612, 3.782, 17.825], [-1.358, 5.956, 17.972], [-4.213, 8.61, 17.969], [-6.141, 6.611, 17.995], [-0.647, 1.065, 18.026], [-4.472, 11.201, 19.212], [-6.701, 9.111, 19.248], [1.131, 5.47, 19.356], [-1.712, 8.418, 19.282], [-1.038, 3.442, 19.29], [-3.761, 6.196, 19.348], [-3.488, 3.71, 20.66], [-1.298, 5.908, 20.695], [-6.286, 6.652, 20.692], [-4.18, 8.724, 20.679], [-0.653, 0.907, 20.725], [1.48, 3.056, 20.678], [-0.956, 3.428, 22.015], [1.177, 5.563, 22.208], [-3.846, 6.198, 22.073], [-1.733, 8.359, 22.022], [-6.65, 9.103, 22.098], [-4.533, 11.188, 22.066], [-1.35, 5.856, 23.416], [-3.425, 3.772, 23.424], [-4.183, 8.731, 23.433], [-6.338, 6.598, 23.431], [1.502, 3.07, 23.494], [-0.619, 0.898, 23.475]]}}, {"contact_face": "(100)", "contact_strains_percent": [6.1, 6.1], "area_angstrom2": 90.2, "formula": "As24In46P24Pd57Sn15", "electron_barrier_eV": 0.02, "hole_barrier_eV": 0.73, "interface_energy_J_per_m2": 0.35, "rough_electron_barriers_at_the_semiconductors_upper_and_lower_faces_from_the_field_in_its_middle_eV": [0.11, -0.07], "k_mesh": [4, 4, 1], "largest_force_eV_per_angstrom": 0.09, "relaxation_settled": true, "thickest_mixed_layer_angstrom": 1.7, "contact_atoms": 72, "contact_atoms_over_3.6_angstrom_from_the_semiconductors": 42, "structure_from_the_learned_potential": {"lattice_angstrom": [[-8.495, 4.248, 0.0], [-4.247, -8.496, 0.0], [0.339, -4.247, 40.65]], "species": ["Sn", "Pd", "Sn", "Sn", "Pd", "Pd", "Sn", "Sn", "Pd", "Pd", "Pd", "Pd", "Pd", "Pd", "Pd", "Pd", "Pd", "P", "P", "Pd", "Pd", "Pd", "P", "Pd", "P", "Pd", "In", "In", "In", "In", "In", "As", "As", "As", "As", "As", "In", "In", "In", "In", "In", "P", "P", "P", "P", "P", "In", "In", "In", "In", "In", "As", "As", "As", "As", "As", "In", "In", "In", "In", "In", "P", "P", "P", "P", "P", "In", "In", "In", "In", "In", "As", "As", "As", "As", "As", "In", "In", "In", "In", "In", "P", "P", "P", "P", "P", "In", "In", "In", "In", "In", "As", "As", "As", "As", "As", "In", "In", "In", "In", "In", "P", "P", "P", "P", "P", "In", "In", "In", "In", "In", "In", "As", "As", "Pd", "As", "As", "Pd", "Pd", "Pd", "Pd", "Pd", "Pd", "Pd", "Pd", "Pd", "Sn", "Pd", "Pd", "Sn", "Sn", "Pd", "Sn", "Sn", "Pd", "Pd", "Pd", "Pd", "Pd", "Pd", "Pd", "Pd", "Pd", "Pd", "Pd", "Pd", "Pd", "Pd", "Pd", "Pd", "Pd", "Sn", "Sn", "Sn", "Sn", "Sn", "Pd", "Pd", "Pd", "Pd", "Pd", "Pd", "Pd", "Pd", "Pd", "Pd"], "cartesian_positions_angstrom": [[-4.975, -0.823, -16.707], [-5.419, -3.774, -16.771], [-2.718, -4.16, -16.757], [-7.673, 2.546, -16.619], [-4.63, 2.245, -16.622], [-2.272, -1.394, -16.619], [-8.624, -3.448, -16.642], [-6.05, -6.48, -16.631], [-8.441, -0.15, -16.488], [-11.25, -2.66, -16.414], [-6.821, -2.076, -15.218], [-0.512, 0.208, -15.067], [-3.289, 0.528, -14.802], [-6.138, 0.724, -14.779], [-7.284, -4.84, -14.662], [-4.421, -5.266, -14.66], [-10.445, -4.87, -14.612], [-2.061, -1.537, -14.332], [-8.123, -0.38, -14.145], [-4.247, -2.196, -14.174], [-1.978, -3.992, -14.183], [-9.373, -2.36, -14.093], [-11.638, -2.743, -13.886], [-8.417, 2.036, -13.789], [-4.566, 2.187, -13.677], [-6.856, -1.518, -12.534], [-4.309, -4.035, -12.276], [-4.28, -0.194, -12.263], [-8.402, -3.975, -12.172], [-8.369, 4.062, -12.022], [-8.572, 0.576, -11.564], [-2.137, 0.008, -10.638], [-6.323, -4.256, -10.565], [-6.265, -0.027, -10.43], [-2.329, -4.221, -10.453], [-10.485, -4.223, -10.498], [-6.351, 2.204, -8.915], [-10.622, -2.119, -8.936], [-6.373, -6.407, -8.997], [-6.374, -2.188, -8.921], [-2.152, -2.052, -8.956], [-8.495, -6.372, -7.501], [-8.495, -2.124, -7.501], [-4.247, -6.372, -7.501], [-4.247, -2.124, -7.501], [-8.495, 2.124, -7.501], [-8.495, -4.248, -6.048], [-8.495, 0.0, -6.048], [-4.247, -4.248, -6.048], [-4.247, 0.0, -6.048], [0.0, 0.0, -6.048], [-10.618, -4.248, -4.501], [-10.618, 0.0, -4.501], [-6.371, -4.248, -4.501], [-6.371, 0.0, -4.501], [-2.124, 0.0, -4.501], [-6.371, 2.124, -2.952], [-10.618, -2.124, -2.952], [-6.371, -6.372, -2.952], [-6.371, -2.124, -2.952], [-2.124, -2.124, -2.952], [-8.495, -6.372, -1.5], [-8.495, -2.124, -1.5], [-4.247, -6.372, -1.5], [-4.247, -2.124, -1.5], [-8.495, 2.124, -1.5], [-8.495, -4.248, -0.047], [-8.495, 0.0, -0.047], [-4.247, -4.248, -0.047], [-4.247, 0.0, -0.047], [0.0, 0.0, -0.047], [-10.618, -4.248, 1.5], [-10.618, 0.0, 1.5], [-6.371, -4.248, 1.5], [-6.371, 0.0, 1.5], [-2.124, 0.0, 1.5], [-6.371, 2.124, 3.048], [-10.618, -2.124, 3.048], [-6.371, -6.372, 3.048], [-6.371, -2.124, 3.048], [-2.124, -2.124, 3.048], [-8.495, -6.372, 4.501], [-8.495, -2.124, 4.501], [-4.247, -6.372, 4.501], [-4.247, -2.124, 4.501], [-8.495, 2.124, 4.501], [-8.495, -4.248, 5.954], [-8.495, 0.0, 5.954], [-4.247, -4.248, 5.954], [-4.247, 0.0, 5.954], [0.0, 0.0, 5.954], [-10.618, -4.248, 7.501], [-10.618, 0.0, 7.501], [-6.371, -4.248, 7.501], [-6.371, 0.0, 7.501], [-2.124, 0.0, 7.501], [-6.394, 2.05, 9.07], [-10.611, -2.045, 9.073], [-6.343, -6.378, 9.041], [-6.322, -2.136, 9.037], [-2.171, -2.11, 9.043], [-4.25, -6.095, 10.504], [-4.219, 1.818, 10.476], [-4.256, -2.119, 10.537], [-8.398, -2.164, 10.53], [-8.61, 2.108, 10.552], [-9.026, -4.452, 11.439], [-12.126, -4.113, 11.475], [-4.48, -4.092, 12.213], [-4.175, -0.136, 12.212], [-1.322, -2.558, 12.834], [-7.399, -1.629, 12.854], [-10.457, -1.499, 13.534], [-5.19, -7.947, 13.613], [-10.503, -4.435, 13.656], [-7.98, -4.657, 14.016], [-6.666, 1.635, 13.989], [-5.952, -3.358, 14.402], [-2.779, -0.803, 14.443], [-5.566, -0.461, 14.48], [-3.108, -3.798, 14.502], [-8.588, 0.099, 14.668], [-6.413, -6.296, 14.858], [-8.468, 2.984, 14.998], [-3.587, -6.774, 15.115], [-8.977, -2.647, 15.124], [-3.933, 0.876, 16.502], [-6.646, 1.39, 16.477], [-4.358, -2.052, 16.515], [-4.81, -4.854, 16.583], [-10.684, -4.288, 16.634], [-7.838, -4.708, 16.569], [-1.635, -2.492, 16.661], [-7.119, -1.502, 16.584], [-10.422, -0.923, 16.695], [-1.236, 0.393, 16.754], [-9.038, -2.833, 18.321], [-8.191, 3.0, 18.41], [-3.288, -3.726, 18.629], [-6.521, -6.244, 18.445], [-5.539, -0.301, 18.458], [-9.454, -5.874, 18.572], [-8.494, 0.131, 18.31], [-3.542, -6.73, 18.361], [-2.753, -0.901, 18.649], [-6.156, -3.263, 18.395], [-7.731, -4.507, 20.308], [-6.946, 1.256, 20.309], [-10.196, -1.108, 20.22], [-5.239, -7.948, 20.265], [-4.612, -2.054, 20.419], [-10.738, -4.115, 20.214], [-1.318, -2.566, 20.297], [-4.938, -5.025, 20.326], [-3.914, 0.966, 20.338], [-7.379, -1.56, 20.308], [-9.052, -2.83, 22.086], [-8.155, 2.994, 22.057], [-3.075, -3.717, 22.107], [-6.6, -6.272, 22.292], [-5.753, -0.317, 22.259], [-9.471, -5.822, 22.073], [-8.636, 0.146, 22.393], [-3.502, -6.656, 21.966], [-2.696, -0.775, 22.039], [-6.1, -3.415, 22.332]]}, "structure_relaxed_in_r2scan": {"lattice_angstrom": [[-8.495, 4.248, 0.0], [-4.247, -8.496, 0.0], [0.331, -4.266, 40.657]], "species": ["Sn", "Pd", "Sn", "Sn", "Pd", "Pd", "Sn", "Sn", "Pd", "Pd", "Pd", "Pd", "Pd", "Pd", "Pd", "Pd", "Pd", "P", "P", "Pd", "Pd", "Pd", "P", "Pd", "P", "Pd", "In", "In", "In", "In", "In", "As", "As", "As", "As", "As", "In", "In", "In", "In", "In", "P", "P", "P", "P", "P", "In", "In", "In", "In", "In", "As", "As", "As", "As", "As", "In", "In", "In", "In", "In", "P", "P", "P", "P", "P", "In", "In", "In", "In", "In", "As", "As", "As", "As", "As", "In", "In", "In", "In", "In", "P", "P", "P", "P", "P", "In", "In", "In", "In", "In", "As", "As", "As", "As", "As", "In", "In", "In", "In", "In", "P", "P", "P", "P", "P", "In", "In", "In", "In", "In", "In", "As", "As", "Pd", "As", "As", "Pd", "Pd", "Pd", "Pd", "Pd", "Pd", "Pd", "Pd", "Pd", "Sn", "Pd", "Pd", "Sn", "Sn", "Pd", "Sn", "Sn", "Pd", "Pd", "Pd", "Pd", "Pd", "Pd", "Pd", "Pd", "Pd", "Pd", "Pd", "Pd", "Pd", "Pd", "Pd", "Pd", "Pd", "Sn", "Sn", "Sn", "Sn", "Sn", "Pd", "Pd", "Pd", "Pd", "Pd", "Pd", "Pd", "Pd", "Pd", "Pd"], "cartesian_positions_angstrom": [[-4.952, -0.792, -16.73], [-5.435, -3.783, -16.754], [-2.723, -4.18, -16.854], [-7.617, 2.603, -16.644], [-4.65, 2.264, -16.652], [-2.255, -1.417, -16.573], [-8.624, -3.459, -16.702], [-6.037, -6.488, -16.649], [-8.423, -0.063, -16.483], [-11.247, -2.673, -16.399], [-6.843, -2.048, -15.305], [-0.505, 0.186, -15.026], [-3.261, 0.581, -14.802], [-6.095, 0.696, -14.724], [-7.328, -4.832, -14.678], [-4.446, -5.3, -14.686], [-10.461, -4.9, -14.524], [-2.073, -1.528, -14.286], [-8.14, -0.391, -14.189], [-4.275, -2.134, -14.175], [-2.012, -3.969, -14.308], [-9.382, -2.353, -14.124], [-11.649, -2.722, -13.847], [-8.43, 1.983, -13.797], [-4.564, 2.183, -13.644], [-6.864, -1.543, -12.607], [-4.296, -4.062, -12.333], [-4.288, -0.164, -12.253], [-8.405, -3.953, -12.19], [-8.365, 4.055, -12.06], [-8.582, 0.487, -11.586], [-2.133, 0.019, -10.632], [-6.312, -4.246, -10.587], [-6.271, -0.044, -10.432], [-2.346, -4.23, -10.452], [-10.487, -4.239, -10.511], [-6.349, 2.186, -8.929], [-10.624, -2.137, -8.947], [-6.373, -6.392, -9.001], [-6.369, -2.194, -8.925], [-2.148, -2.059, -8.966], [-8.495, -6.372, -7.501], [-8.495, -2.124, -7.501], [-4.247, -6.372, -7.501], [-4.247, -2.124, -7.501], [-8.495, 2.124, -7.501], [-8.495, -4.248, -6.048], [-8.495, 0.0, -6.048], [-4.247, -4.248, -6.048], [-4.247, 0.0, -6.048], [0.0, 0.0, -6.048], [-10.618, -4.248, -4.501], [-10.618, 0.0, -4.501], [-6.371, -4.248, -4.501], [-6.371, 0.0, -4.501], [-2.124, 0.0, -4.501], [-6.371, 2.124, -2.952], [-10.618, -2.124, -2.952], [-6.371, -6.372, -2.952], [-6.371, -2.124, -2.952], [-2.124, -2.124, -2.952], [-8.495, -6.372, -1.5], [-8.495, -2.124, -1.5], [-4.247, -6.372, -1.5], [-4.247, -2.124, -1.5], [-8.495, 2.124, -1.5], [-8.495, -4.248, -0.047], [-8.495, 0.0, -0.047], [-4.247, -4.248, -0.047], [-4.247, 0.0, -0.047], [0.0, 0.0, -0.047], [-10.618, -4.248, 1.5], [-10.618, 0.0, 1.5], [-6.371, -4.248, 1.5], [-6.371, 0.0, 1.5], [-2.124, 0.0, 1.5], [-6.371, 2.124, 3.048], [-10.618, -2.124, 3.048], [-6.371, -6.372, 3.048], [-6.371, -2.124, 3.048], [-2.124, -2.124, 3.048], [-8.495, -6.372, 4.501], [-8.495, -2.124, 4.501], [-4.247, -6.372, 4.501], [-4.247, -2.124, 4.501], [-8.495, 2.124, 4.501], [-8.495, -4.248, 5.954], [-8.495, 0.0, 5.954], [-4.247, -4.248, 5.954], [-4.247, 0.0, 5.954], [0.0, 0.0, 5.954], [-10.618, -4.248, 7.501], [-10.618, 0.0, 7.501], [-6.371, -4.248, 7.501], [-6.371, 0.0, 7.501], [-2.124, 0.0, 7.501], [-6.404, 2.046, 9.094], [-10.599, -2.038, 9.089], [-6.344, -6.378, 9.051], [-6.324, -2.133, 9.042], [-2.162, -2.114, 9.052], [-4.255, -6.088, 10.501], [-4.22, 1.838, 10.479], [-4.257, -2.104, 10.539], [-8.389, -2.134, 10.536], [-8.614, 2.13, 10.569], [-9.065, -4.421, 11.444], [-12.063, -4.093, 11.493], [-4.455, -4.084, 12.224], [-4.154, -0.114, 12.231], [-1.296, -2.576, 12.858], [-7.43, -1.64, 12.898], [-10.442, -1.437, 13.515], [-5.202, -7.959, 13.593], [-10.468, -4.523, 13.737], [-7.941, -4.658, 13.968], [-6.679, 1.564, 13.947], [-5.929, -3.36, 14.4], [-2.774, -0.836, 14.45], [-5.55, -0.49, 14.498], [-3.115, -3.775, 14.541], [-8.61, 0.083, 14.697], [-6.42, -6.318, 14.854], [-8.475, 2.978, 15.008], [-3.58, -6.774, 15.109], [-8.999, -2.648, 15.146], [-3.942, 0.858, 16.525], [-6.681, 1.361, 16.459], [-4.351, -2.064, 16.549], [-4.814, -4.863, 16.594], [-10.695, -4.292, 16.624], [-7.79, -4.694, 16.545], [-1.643, -2.474, 16.687], [-7.11, -1.518, 16.606], [-10.433, -0.919, 16.701], [-1.226, 0.399, 16.755], [-9.037, -2.832, 18.31], [-8.199, 3.01, 18.423], [-3.27, -3.722, 18.66], [-6.522, -6.245, 18.448], [-5.548, -0.308, 18.496], [-9.46, -5.877, 18.504], [-8.495, 0.125, 18.335], [-3.531, -6.736, 18.372], [-2.74, -0.883, 18.685], [-6.142, -3.28, 18.434], [-7.774, -4.52, 20.305], [-6.937, 1.291, 20.307], [-10.209, -1.144, 20.231], [-5.226, -7.922, 20.267], [-4.59, -2.065, 20.444], [-10.719, -4.13, 20.212], [-1.298, -2.593, 20.284], [-4.942, -5.045, 20.325], [-3.91, 1.01, 20.331], [-7.401, -1.57, 20.291], [-9.047, -2.813, 22.095], [-8.185, 2.999, 22.035], [-3.058, -3.736, 22.104], [-6.605, -6.251, 22.308], [-5.764, -0.304, 22.204], [-9.464, -5.834, 22.109], [-8.642, 0.136, 22.397], [-3.516, -6.667, 21.992], [-2.673, -0.768, 22.012], [-6.103, -3.424, 22.307]]}}, {"contact_face": "(210)", "contact_strains_percent": [6.1, -5.1], "area_angstrom2": 72.2, "formula": "As16In37P18Pd46Sn14", "electron_barrier_eV": 0.15, "hole_barrier_eV": 0.6, "interface_energy_J_per_m2": 0.5, "rough_electron_barriers_at_the_semiconductors_upper_and_lower_faces_from_the_field_in_its_middle_eV": [0.07, 0.23], "k_mesh": [4, 4, 1], "largest_force_eV_per_angstrom": 0.108, "relaxation_settled": true, "thickest_mixed_layer_angstrom": 1.6, "contact_atoms": 60, "contact_atoms_over_3.6_angstrom_from_the_semiconductors": 34, "structure_from_the_learned_potential": {"lattice_angstrom": [[8.495, 0.0, 0.0], [0.0, 8.496, 0.0], [-0.066, -0.812, 39.637]], "species": ["Sn", "Sn", "Pd", "Pd", "Pd", "Pd", "Pd", "Pd", "Sn", "Sn", "P", "Pd", "Pd", "Pd", "Pd", "P", "P", "Pd", "Pd", "In", "In", "In", "In", "As", "As", "As", "As", "In", "In", "In", "In", "P", "P", "P", "P", "In", "In", "In", "In", "As", "As", "As", "As", "In", "In", "In", "In", "P", "P", "P", "P", "In", "In", "In", "In", "As", "As", "As", "As", "In", "In", "In", "In", "P", "P", "P", "P", "In", "In", "In", "In", "As", "As", "As", "As", "In", "In", "In", "In", "P", "P", "P", "In", "In", "In", "In", "In", "Pd", "Pd", "Pd", "Pd", "Pd", "Pd", "Sn", "Sn", "Pd", "Pd", "Pd", "Pd", "Pd", "Pd", "Sn", "Sn", "Pd", "Pd", "Pd", "Pd", "Pd", "Sn", "Pd", "Sn", "Pd", "Pd", "Pd", "Pd", "Pd", "Sn", "Pd", "Sn", "Pd", "Pd", "Pd", "Pd", "Pd", "Sn", "Pd", "Sn", "Pd", "Pd", "Pd", "Pd"], "cartesian_positions_angstrom": [[6.422, 7.123, -16.858], [2.229, 7.105, -16.75], [4.248, 2.916, -16.828], [0.083, 2.9, -16.58], [6.349, 1.27, -15.961], [2.176, 1.136, -15.843], [4.427, 5.505, -15.856], [0.047, 5.596, -15.706], [2.249, 3.836, -15.076], [6.429, 3.909, -15.008], [8.482, 1.084, -14.936], [4.333, 8.182, -14.922], [7.035, 7.628, -14.203], [2.426, 6.302, -14.108], [4.29, 2.357, -14.076], [4.914, 6.316, -13.659], [0.221, 6.191, -13.408], [1.43, 1.972, -13.254], [7.061, 1.977, -13.258], [4.241, 0.396, -12.291], [4.292, 4.144, -12.1], [8.453, 4.017, -12.03], [8.486, 8.441, -11.896], [2.228, 0.023, -10.553], [6.253, 0.031, -10.525], [2.149, 4.221, -10.538], [6.357, 4.231, -10.454], [6.362, 6.389, -8.955], [6.366, 2.114, -8.921], [2.131, 6.358, -8.976], [2.13, 2.127, -8.947], [8.495, 6.372, -7.501], [8.495, 2.124, -7.501], [4.247, 6.372, -7.501], [4.247, 2.124, -7.501], [0.0, 0.0, -6.048], [8.495, 4.248, -6.048], [4.247, 0.0, -6.048], [4.247, 4.248, -6.048], [6.371, 8.496, -4.501], [6.371, 4.248, -4.501], [2.124, 8.496, -4.501], [2.124, 4.248, -4.501], [6.371, 6.372, -2.952], [6.371, 2.124, -2.952], [2.124, 6.372, -2.952], [2.124, 2.124, -2.952], [8.495, 6.372, -1.5], [8.495, 2.124, -1.5], [4.247, 6.372, -1.5], [4.247, 2.124, -1.5], [0.0, 0.0, -0.047], [8.495, 4.248, -0.047], [4.247, 0.0, -0.047], [4.247, 4.248, -0.047], [6.371, 8.496, 1.5], [6.371, 4.248, 1.5], [2.124, 8.496, 1.5], [2.124, 4.248, 1.5], [6.371, 6.372, 3.048], [6.371, 2.124, 3.048], [2.124, 6.372, 3.048], [2.124, 2.124, 3.048], [8.495, 6.372, 4.501], [8.495, 2.124, 4.501], [4.247, 6.372, 4.501], [4.247, 2.124, 4.501], [0.0, 0.0, 5.954], [8.495, 4.248, 5.954], [4.247, 0.0, 5.954], [4.247, 4.248, 5.954], [6.371, 8.496, 7.501], [6.371, 4.248, 7.501], [2.124, 8.496, 7.501], [2.124, 4.248, 7.501], [6.312, 6.394, 9.113], [6.388, 2.114, 8.987], [2.165, 6.394, 9.114], [2.107, 2.112, 8.989], [8.485, 6.594, 10.491], [4.25, 1.996, 10.42], [4.238, 6.448, 10.673], [8.491, 1.685, 10.963], [4.232, 4.16, 11.788], [8.479, 4.536, 11.904], [2.438, 0.717, 12.21], [6.032, 0.721, 12.205], [8.482, 7.66, 12.599], [4.236, 7.33, 12.909], [2.039, 3.367, 13.14], [6.426, 3.371, 13.137], [8.478, 1.63, 13.826], [4.232, 1.741, 13.989], [2.037, 6.014, 13.933], [6.425, 6.01, 13.942], [4.231, 4.427, 14.627], [2.114, 0.079, 14.836], [8.481, 4.269, 14.855], [6.348, 0.081, 14.829], [8.476, 6.92, 15.564], [4.233, 6.926, 15.695], [2.115, 2.649, 15.758], [6.346, 2.65, 15.747], [8.482, 1.0, 16.582], [6.353, 5.247, 16.589], [4.225, 0.962, 16.663], [2.11, 5.257, 16.578], [8.481, 3.58, 17.544], [6.358, 7.824, 17.485], [4.227, 3.584, 17.399], [2.104, 7.825, 17.506], [8.48, 6.189, 18.34], [6.356, 1.907, 18.388], [4.231, 6.15, 18.376], [2.106, 1.91, 18.419], [8.478, 0.244, 19.308], [6.369, 4.488, 19.281], [4.226, 0.232, 19.318], [2.102, 4.498, 19.26], [8.474, 2.801, 20.235], [6.363, 7.07, 20.154], [4.244, 2.846, 20.123], [2.091, 7.058, 20.183], [8.473, 5.415, 21.097], [6.351, 1.141, 21.043], [4.231, 5.397, 21.068], [2.108, 1.141, 21.1], [8.493, 7.983, 22.078], [6.391, 3.7, 21.964], [4.208, 7.976, 21.979], [2.076, 3.751, 21.926]]}, "structure_relaxed_in_r2scan": {"lattice_angstrom": [[8.495, 0.0, 0.0], [0.0, 8.496, 0.0], [-0.081, -0.82, 39.66]], "species": ["Sn", "Sn", "Pd", "Pd", "Pd", "Pd", "Pd", "Pd", "Sn", "Sn", "P", "Pd", "Pd", "Pd", "Pd", "P", "P", "Pd", "Pd", "In", "In", "In", "In", "As", "As", "As", "As", "In", "In", "In", "In", "P", "P", "P", "P", "In", "In", "In", "In", "As", "As", "As", "As", "In", "In", "In", "In", "P", "P", "P", "P", "In", "In", "In", "In", "As", "As", "As", "As", "In", "In", "In", "In", "P", "P", "P", "P", "In", "In", "In", "In", "As", "As", "As", "As", "In", "In", "In", "In", "P", "P", "P", "In", "In", "In", "In", "In", "Pd", "Pd", "Pd", "Pd", "Pd", "Pd", "Sn", "Sn", "Pd", "Pd", "Pd", "Pd", "Pd", "Pd", "Sn", "Sn", "Pd", "Pd", "Pd", "Pd", "Pd", "Sn", "Pd", "Sn", "Pd", "Pd", "Pd", "Pd", "Pd", "Sn", "Pd", "Sn", "Pd", "Pd", "Pd", "Pd", "Pd", "Sn", "Pd", "Sn", "Pd", "Pd", "Pd", "Pd"], "cartesian_positions_angstrom": [[6.446, 7.138, -16.907], [2.237, 7.111, -16.795], [4.252, 2.928, -16.857], [0.111, 2.914, -16.574], [6.351, 1.29, -15.983], [2.195, 1.114, -15.87], [4.437, 5.516, -15.905], [0.07, 5.616, -15.778], [2.283, 3.823, -15.119], [6.442, 3.937, -15.018], [8.496, 1.08, -14.933], [4.342, 8.158, -14.942], [7.097, 7.647, -14.28], [2.422, 6.263, -14.163], [4.299, 2.326, -14.102], [4.855, 6.305, -13.643], [0.221, 6.163, -13.422], [1.442, 1.965, -13.288], [7.054, 1.95, -13.298], [4.25, 0.373, -12.3], [4.293, 4.113, -12.11], [8.437, 3.983, -12.052], [8.472, 8.416, -11.927], [2.215, 0.023, -10.56], [6.259, 0.034, -10.51], [2.136, 4.22, -10.543], [6.357, 4.232, -10.447], [6.364, 6.382, -8.954], [6.367, 2.121, -8.922], [2.127, 6.353, -8.989], [2.128, 2.129, -8.959], [8.495, 6.372, -7.501], [8.495, 2.124, -7.501], [4.247, 6.372, -7.501], [4.247, 2.124, -7.501], [0.0, 0.0, -6.048], [8.495, 4.248, -6.048], [4.247, 0.0, -6.048], [4.247, 4.248, -6.048], [6.371, 8.496, -4.501], [6.371, 4.248, -4.501], [2.124, 8.496, -4.501], [2.124, 4.248, -4.501], [6.371, 6.372, -2.952], [6.371, 2.124, -2.952], [2.124, 6.372, -2.952], [2.124, 2.124, -2.952], [8.495, 6.372, -1.5], [8.495, 2.124, -1.5], [4.247, 6.372, -1.5], [4.247, 2.124, -1.5], [0.0, 0.0, -0.047], [8.495, 4.248, -0.047], [4.247, 0.0, -0.047], [4.247, 4.248, -0.047], [6.371, 8.496, 1.5], [6.371, 4.248, 1.5], [2.124, 8.496, 1.5], [2.124, 4.248, 1.5], [6.371, 6.372, 3.048], [6.371, 2.124, 3.048], [2.124, 6.372, 3.048], [2.124, 2.124, 3.048], [8.495, 6.372, 4.501], [8.495, 2.124, 4.501], [4.247, 6.372, 4.501], [4.247, 2.124, 4.501], [0.0, 0.0, 5.954], [8.495, 4.248, 5.954], [4.247, 0.0, 5.954], [4.247, 4.248, 5.954], [6.371, 8.496, 7.501], [6.371, 4.248, 7.501], [2.124, 8.496, 7.501], [2.124, 4.248, 7.501], [6.304, 6.391, 9.139], [6.396, 2.117, 9.001], [2.179, 6.392, 9.138], [2.086, 2.116, 9.003], [8.489, 6.551, 10.53], [4.242, 1.948, 10.351], [4.24, 6.421, 10.731], [8.485, 1.513, 10.91], [4.232, 4.084, 11.777], [8.483, 4.452, 11.88], [2.471, 0.773, 12.199], [5.999, 0.771, 12.192], [8.486, 7.665, 12.638], [4.235, 7.389, 12.968], [2.052, 3.418, 13.177], [6.417, 3.42, 13.17], [8.481, 1.668, 13.738], [4.235, 1.793, 14.034], [2.031, 6.019, 13.946], [6.438, 6.016, 13.954], [4.236, 4.472, 14.653], [2.098, 0.088, 14.806], [8.48, 4.247, 14.905], [6.371, 0.092, 14.798], [8.478, 6.92, 15.574], [4.238, 6.953, 15.725], [2.127, 2.653, 15.789], [6.337, 2.654, 15.779], [8.484, 1.032, 16.52], [6.343, 5.246, 16.604], [4.222, 0.967, 16.669], [2.121, 5.26, 16.588], [8.486, 3.585, 17.577], [6.365, 7.831, 17.478], [4.226, 3.595, 17.397], [2.103, 7.833, 17.506], [8.483, 6.201, 18.323], [6.346, 1.914, 18.39], [4.227, 6.155, 18.4], [2.114, 1.919, 18.422], [8.483, 0.258, 19.251], [6.385, 4.503, 19.298], [4.224, 0.248, 19.328], [2.097, 4.513, 19.271], [8.473, 2.784, 20.255], [6.37, 7.101, 20.144], [4.251, 2.876, 20.118], [2.086, 7.083, 20.183], [8.473, 5.435, 21.063], [6.331, 1.159, 21.043], [4.244, 5.414, 21.068], [2.128, 1.156, 21.086], [8.484, 8.024, 22.02], [6.406, 3.707, 21.976], [4.215, 7.987, 21.987], [2.075, 3.763, 21.921]]}}], "notes_on_the_results": {"notes": ["at electron barriers under 0.10 eV the Fermi level is inside r²SCAN's own conduction band, whose electrons may hold the barrier up", "in 3 of its 4 cells the two crystals have mixed, so the interface isn't abrupt: the barrier there is that of the mixed layer found, and not of the contact's own crystal and face, and the interface energy includes the heat of that reaction, as far as this thin cell and short search let it go", "the search could add or remove atoms at the chemical potentials given, as if from a reservoir, and the interface energy includes what that gained; had the two crystals been their only source, with pure elements left over or the alloy's proportions shifted, the same cells would give 0.81 J/m², or less if those elements reacted in turn", "along (001) this ordered alloy is a stack of pure planes, and the search tried only three of each face's four endings, so which parent compound's layer meets the contact, and a surplus of up to a plane, may come from that limit or from only a slight preference"]}, "run_times": ["structure search with the learned potential PET-MAD, 5 runs (65 to 166 atoms): 304 to 639 s each on 16 vCPUs (AMD EPYC, Intel Xeon).", "r²SCAN relaxation in our DFT code, 4 runs (65 to 166 atoms): 46 to 530 s each on 16 vCPUs (AMD EPYC, Intel Xeon).", "r²SCAN single point in our DFT code (65 atoms): 119 s on 16 vCPUs (Intel Xeon).", "r²SCAN single point in our DFT code, 2 runs (131 to 136 atoms): 288 to 332 s each on 16 vCPUs (AMD EPYC, Intel Xeon).", "r²SCAN single point in our DFT code (166 atoms): 399 s on 60 vCPUs (Intel Xeon)."]}